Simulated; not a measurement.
{"formula": "Sc2Ru3Si", "space_group": "P6_3/mmc", "property": "Bader charges", "method": {"name": "r²SCAN, with Bader's analysis of the density", "program": "our DFT code", "known_error": "In our tests on over 100 crystals, our DFT code's and VASP's mean charges of an element differed by 0.01 e in the median, and by about 0.3 e at most, in perchlorates, where our DFT code's match a calculation with all the electrons."}, "notes": ["A Bader charge is not an oxidation state: in a salt it's usually smaller, and in an alloy it also counts how the atoms share the space.", "Our own script averages the atoms' charges, and gives any maximum of the density on a bond between two like atoms of a non-metal or metalloid to those atoms.", "Electrons between the atoms, as in an electride, count as an atom's unless the density has a maximum there.", "The remaining notes are on the crystal's structure and ground state.", "r²SCAN can give a metal moments that are too large, or that the real one lacks, and can choose the wrong order."], "caution": "The crystal's structure or ground state is in some doubt; see the notes after the results.", "structure": {"cell": {"a": 5.287, "c": 7.846}, "sites": [["Sc", "4f", "1/3", "2/3", 0.0641], ["Ru", "6h", 0.8291, 0.6582, 0.25], ["Si", "2a", 0, 0, 0]], "relaxed_in": "r²SCAN", "starting_structure": "a calculated one from the Alexandria database"}, "values": {"mean_charges_e": {"Sc": 1.55, "Ru": -1.02, "Si": -0.03}, "mean_basin_volumes_Å3": {"Sc": 10.7, "Ru": 19.7, "Si": 14.5}}, "ground_state": {"method": "r²SCAN", "program": "our DFT code", "energy_above_hull_meV_per_atom": 69, "magnetic_order": "ferromagnetic", "kind_of_order_is_decided_in_this_method": false}, "notes_on_the_results": {"notes": ["The remaining notes are on the crystal's structure and ground state.", "The magnetic order is undecided, since the lowest states are too close to rank with confidence.", "The ground state leaves out spin–orbit coupling, which is strong on Ru, and can change or remove the moments, and with them the order and any gap."]}, "run_times": {"this_property": ["Our DFT code, r²SCAN single point with Bader charges (12 atoms, 800 k-points, spin-polarised): 45 s on 16 vCPUs (Intel Xeon)."]}}